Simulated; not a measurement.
{"formula": "LiCd2AlTe4", "space_group": "I-4", "property": "refractive index and optical absorption", "method": {"name": "r²SCAN+rVV10 by independent particles, moved to HSE06's gap, without excitons, local fields, phonons or spin–orbit coupling", "program": "dft", "known_error": "In our tests on 54 crystals with direct gaps over 1.2 eV, it missed the refractive index measured below the gap by 3% on average, while Abbe numbers were about a quarter too high, and absorption near the edge was often only half the measured."}, "notes": ["The onsets share the error of HSE06's gap. In our tests on 150 semiconductors to which it gave 1 to 4 eV, HSE06 missed the measured gap by 0.3 eV on average, and was up to about 1 eV too narrow in ionic ones.", "The remaining notes are on the crystal's structure and ground state.", "The gap in r²SCAN+rVV10 is typically 20 to 30% too narrow, by our tests.", "With spin–orbit coupling a gap in r²SCAN+rVV10 is usually too narrow, so it needn't be nearer the real one than the gap without."], "caution": "Some of these results are doubtful; see the notes after them.", "structure": {"cell": {"a": 6.323, "c": 12.721}, "sites": [["Li", "2a", 0, 0, 0], ["Cd", "2b", 0, 0, 0.5], ["Cd", "2c", 0, 0.5, 0.25], ["Al", "2d", 0, 0.5, 0.75], ["Te", "8g", 0.2272, 0.2564, 0.8732]], "relaxed_in": "r²SCAN+rVV10", "starting_structure": "a calculated one from the Alexandria database"}, "values": {"refractive_index_at_long_wavelengths": 2.55, "electronic_permittivity": 6.5, "refractive_index_at_589_nm": 2.8, "refractive_index_at_589_nm_by_polarisation": {"across c": 2.81, "along c": 2.78}, "birefringence_at_long_wavelengths": 0.021, "birefringence_at_589_nm": 0.035, "abbe_number": null, "onset_of_direct_absorption_at_1_per_μm_eV": 2.42, "onset_above_band_gap_eV": 0.05, "onset_of_direct_absorption_at_10_per_μm_eV": 3.26, "direct_absorption_at_589_nm_per_μm": 0, "efficiency_of_an_ideal_solar_cell_0.5_μm_thick_by_direct_absorption_percent": 13.6}, "ground_state": {"method": "r²SCAN+rVV10", "program": "dft", "energy_above_hull_meV_per_atom": 2, "magnetic_order": "none"}, "notes_on_the_results": {"notes": ["Every transition is moved up by 0.38 eV, which makes the least direct gap 2.37 eV, as in HSE06. That is also its band gap.", "The transition across r²SCAN+rVV10's least direct gap, at Γ, is allowed: its Kane energy 2|p|²/m is 5.76 eV, as a mean over polarisations (8.6 across c and 0.00 along c). That is summed over the 2 transitions within about 0.03 eV of the lowest. Another strong transition lies only 0.04 eV higher, and isn't counted.", "The polarisations' onsets lie close together: their spread, from where one reaches 1 per μm to where all do, is 0.03 eV.", "Up to 9 eV, the mean ε₂, smoothed by 0.1 eV, has a peak of 12 at 4.8 eV.", "The mean index rises by 0.2628 from 656 to 486 nm, for an Abbe number of 6.9, which doesn't count, since the crystal absorbs at or near those wavelengths.", "Sunlight (AM1.5G) offers 7.9 mA/cm² above the band gap of 2.37 eV, of which a film 500 nm thick on a mirror, with no reflection at its front, absorbs 7.1. With only the radiative loss of a perfect absorber with that gap, a film's efficiency would be 13.6%.", "Spin–orbit coupling, which is left out, narrows the least direct gap by 0.29 eV, and may move the onsets by as much. The absorption at 589 nm could then be much stronger."]}, "run_times": {"this_property": ["HSE06 single point with band energies (8 atoms, 4×4×4 k-mesh, bands at 3 k-points): 24 s on 16 vCPUs (AMD EPYC).", "r²SCAN+rVV10 single point with independent-particle optics (8 atoms, 75 k-points, 100 bands, k·p interpolation between the k-points): 27 s on 4 vCPUs (AMD EPYC).", "r²SCAN+rVV10 single point with independent-particle optics (8 atoms, 75 k-points, 1 k-point for the optics, 17 empty bands): 26 s on 4 vCPUs (AMD EPYC).", "Together these used 9.9 vCPU-minutes."]}}